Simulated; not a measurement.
{"material": "amorphous Ta₅₂Al₂₅La₂₃ oxide", "family": "optical oxide films and glasses", "design": {"base": "Ta", "second": "La", "second_percent": 23, "third": "Al", "third_percent": 25, "fourth": null, "fourth_percent": 0}, "nominal_atomic_percent": {"Al": 8.28, "La": 7.62, "O": 66.89, "Ta": 17.22}, "method": "One cell of this glass, which learned potentials quenched from the melt and DFT then relaxed. One cell's values scatter about the glass's. Springs kept the hot anions from pairing. So fast a quench leaves more disorder than a real glass has, and the composition may really crystallise or unmix. VASP then calculated the cells in r²SCAN+rVV10 at one k-point, without spin. A cell counts as relaxed if no force is over 0.15 eV/Å. A learned potential proposes how the ions follow a strain or a field, and directions in which it slides are pinned. That can leave one cell's modulus a fifth too high. The moduli are Voigt's averages, an upper bound. Neighbours are counted within 1.32 times the cation's usual distance to its three nearest anions, and their means are over the cations. The mean bond length averages each kind of bond's median. The formation energy is from the elements' crystals and molecules, whose runs had their own cutoff and k-meshes, with no correction. The electrons' responses are plain r²SCAN's. The spectrum is of independent electrons on a finer mesh, with the empty bands raised by HSE06's shift. Tauc's line is fitted where α is 30,000 to 200,000 per cm, and no gap is given where it ends well below the cells' lowest transitions. The index is at 633 nm, from ε∞ in a finite field, with that spectrum's dispersion.", "check_against_measurements": {"summary": "Against measurements on dense films and bulk glasses of oxides and oxynitrides, this method's mean error, and its root-mean-square error in a change, were: density 1% low and 5% (45 cases); Young's modulus 18% low and 21% (29 cases); index 1% high and 3% (34 cases); dielectric constant κ 3% low and 37% (76 cases); Tauc gap 13% low and 23% (31 cases, and 1 with no value). Over amorphous materials of all sorts, they were 1% high and 2% for 50 bond lengths, and 1% high and 13% for 53 coordination numbers. No formation energy or thermal conductivity was compared.", "properties": {"density": {"bar": "met", "least_change_taken_as_resolved": "12%"}, "Young's modulus": {"bar": "missed, with an error in a change of 21% (23% among films), against a bar of 11% and 64% for predicting no change", "least_change_taken_as_resolved": "26%"}, "refractive index": {"bar": "missed, with an error in a change of 4.1% among films, against a bar of 3.5% and 19% for predicting no change", "least_change_taken_as_resolved": "7%"}, "dielectric constant κ": {"bar": "missed, with an error in a change of 37% (45% among films), against a bar of 15% and 90% for predicting no change", "least_change_taken_as_resolved": "57%"}, "Tauc gap": {"bar": "missed, with an error in a change of 23%, against a bar of 9% and 39% for predicting no change", "least_change_taken_as_resolved": "26%"}, "mean bond length": {"bar": "missed, with an error in a change of 2.7% among films, against a bar of 2% and 22% for predicting no change", "least_change_taken_as_resolved": "4%"}, "mean coordination number": {"bar": "missed, with an error in a change of 13% (15% among films), against a bar of 10% and 69% for predicting no change", "least_change_taken_as_resolved": "17%"}}}, "atoms_in_the_cell": {"Al": 9, "La": 8, "O": 68, "Ta": 17}, "density_g_per_cm3": 6.338, "youngs_modulus_gpa": 81.556, "mean_coordination": 5.618, "mean_bond_length_angstrom": 2.103, "formation_energy_ev_per_atom": -3.273, "bulk_modulus_gpa": 58.952, "shear_modulus_gpa": 32.123, "failures": [], "structure_from_the_learned_potential": {"cubic_cell_side_angstrom": 11.318, "positions_angstrom": {"Al": [[6.828, 4.716, 9.766], [1.983, 4.953, 6.256], [4.023, 8.89, 3.851], [4.17, 9.802, 11.094], [10.769, 7.073, 0.814], [8.178, 6.691, 5.853], [3.106, 1.15, 3.182], [4.37, 3.765, 7.908], [1.44, 2.114, 0.967]], "La": [[1.905, 11.281, 9.016], [0.472, 7.304, 4.134], [5.81, 3.227, 1.798], [9.572, 10.029, 7.441], [7.158, 7.712, 1.096], [0.36, 4.064, 9.611], [9.196, 1.345, 3.133], [3.801, 6.779, 8.914]], "O": [[5.007, 8.808, 9.884], [0.288, 8.914, 6.246], [10.509, 8.147, 8.745], [5.374, 9.842, 1.073], [3.997, 2.147, 8.522], [2.317, 6.319, 2.573], [10.092, 6.394, 2.292], [0.583, 5.028, 3.943], [5.359, 9.973, 4.056], [10.342, 3.493, 7.421], [7.313, 0.158, 4.0], [8.526, 11.269, 10.551], [4.107, 4.793, 1.733], [7.838, 8.903, 9.154], [7.706, 5.089, 5.224], [3.373, 6.569, 11.147], [2.152, 3.621, 0.283], [2.764, 8.805, 5.112], [4.782, 1.077, 2.657], [7.13, 1.591, 8.931], [5.175, 4.654, 9.2], [2.381, 9.68, 11.274], [7.464, 5.635, 2.332], [7.243, 0.946, 1.513], [0.573, 5.805, 0.3], [1.153, 2.15, 8.294], [9.812, 1.03, 7.229], [9.262, 9.861, 5.031], [5.485, 7.679, 7.491], [5.316, 4.388, 3.948], [11.029, 10.83, 1.04], [5.319, 10.874, 8.132], [9.412, 1.804, 0.783], [7.2, 7.772, 4.916], [2.724, 0.236, 4.607], [1.279, 3.375, 5.862], [0.609, 10.029, 3.641], [7.178, 2.729, 3.593], [0.216, 2.601, 2.108], [2.219, 8.774, 8.262], [11.004, 10.802, 9.385], [1.332, 6.297, 9.002], [8.499, 6.956, 7.501], [9.873, 5.493, 9.598], [0.5, 8.28, 1.557], [3.953, 0.043, 10.287], [2.152, 0.654, 1.744], [0.71, 1.546, 10.789], [9.616, 6.577, 4.814], [2.976, 9.403, 2.538], [7.207, 9.867, 6.691], [3.093, 5.615, 5.081], [2.51, 2.813, 3.399], [0.998, 0.112, 6.713], [11.085, 1.723, 4.753], [4.795, 7.356, 3.382], [7.207, 6.394, 10.195], [7.76, 4.205, 8.36], [9.678, 3.677, 3.524], [5.787, 1.611, 11.032], [5.259, 3.445, 6.453], [7.481, 9.386, 2.598], [7.802, 2.373, 6.221], [2.951, 4.723, 7.686], [9.472, 2.234, 9.703], [9.334, 7.655, 11.288], [0.912, 6.355, 6.403], [7.302, 3.645, 11.117]], "Ta": [[0.789, 7.662, 7.843], [0.145, 1.953, 6.739], [1.527, 10.244, 5.225], [1.452, 9.912, 1.597], [8.984, 5.378, 3.402], [5.244, 1.049, 9.28], [7.81, 1.711, 10.961], [8.906, 7.016, 9.38], [0.686, 3.222, 3.834], [6.195, 9.141, 8.287], [2.384, 5.474, 0.867], [6.143, 10.982, 2.47], [6.661, 3.527, 5.22], [4.014, 5.689, 3.5], [7.475, 9.625, 4.768], [10.389, 0.451, 10.885], [8.668, 2.65, 7.932]]}}, "structure_relaxed_by_dft": {"cubic_cell_side_angstrom": 11.308, "positions_angstrom": {"Al": [[6.808, 4.715, 9.743], [1.97, 4.95, 6.234], [4.029, 8.873, 3.852], [4.158, 9.769, 11.082], [10.761, 7.053, 0.83], [8.153, 6.685, 5.846], [3.104, 1.17, 3.198], [4.325, 3.733, 7.908], [1.457, 2.11, 0.973]], "La": [[1.924, 0.012, 9.029], [0.443, 7.329, 4.128], [5.817, 3.226, 1.792], [9.566, 10.027, 7.437], [7.175, 7.695, 1.127], [0.342, 4.053, 9.617], [9.202, 1.304, 3.145], [3.79, 6.76, 8.888]], "O": [[4.994, 8.779, 9.863], [0.275, 8.919, 6.233], [10.488, 8.14, 8.727], [5.362, 9.828, 1.073], [3.954, 2.116, 8.517], [2.315, 6.29, 2.585], [10.075, 6.383, 2.309], [0.583, 5.044, 3.982], [5.366, 9.964, 4.05], [10.327, 3.494, 7.391], [7.296, 0.182, 3.988], [8.52, 11.26, 10.525], [4.138, 4.815, 1.71], [7.834, 8.908, 9.16], [7.673, 5.083, 5.219], [3.357, 6.595, 11.13], [2.174, 3.607, 0.28], [2.779, 8.801, 5.121], [4.777, 1.087, 2.657], [7.14, 1.595, 8.919], [5.146, 4.632, 9.191], [2.368, 9.691, 11.269], [7.457, 5.609, 2.333], [7.235, 0.955, 1.5], [0.568, 5.785, 0.313], [1.153, 2.172, 8.292], [9.798, 1.032, 7.247], [9.262, 9.918, 5.006], [5.463, 7.656, 7.456], [5.29, 4.331, 3.947], [11.009, 10.821, 1.063], [5.346, 10.858, 8.121], [9.413, 1.801, 0.795], [7.23, 7.769, 4.856], [2.747, 0.254, 4.625], [1.277, 3.364, 5.846], [0.635, 10.036, 3.634], [7.22, 2.753, 3.572], [0.219, 2.615, 2.081], [2.221, 8.792, 8.238], [11.01, 10.794, 9.378], [1.33, 6.302, 8.998], [8.453, 6.959, 7.494], [9.853, 5.488, 9.577], [0.489, 8.272, 1.571], [3.98, 0.016, 10.273], [2.148, 0.647, 1.768], [0.726, 1.531, 10.79], [9.605, 6.551, 4.83], [2.985, 9.37, 2.537], [7.198, 9.834, 6.673], [3.117, 5.6, 5.096], [2.498, 2.828, 3.379], [0.995, 0.12, 6.725], [11.086, 1.695, 4.743], [4.807, 7.346, 3.386], [7.186, 6.391, 10.184], [7.734, 4.214, 8.336], [9.729, 3.66, 3.549], [5.785, 1.615, 11.02], [5.246, 3.421, 6.469], [7.497, 9.415, 2.578], [7.802, 2.369, 6.202], [2.913, 4.702, 7.684], [9.474, 2.251, 9.702], [9.337, 7.637, 11.277], [0.925, 6.364, 6.39], [7.31, 3.65, 11.09]], "Ta": [[0.792, 7.668, 7.831], [0.145, 1.955, 6.731], [1.545, 10.248, 5.236], [1.447, 9.91, 1.617], [8.972, 5.349, 3.422], [5.248, 1.051, 9.265], [7.808, 1.72, 10.96], [8.889, 7.022, 9.371], [0.653, 3.232, 3.825], [6.185, 9.111, 8.275], [2.396, 5.464, 0.862], [6.128, 10.98, 2.455], [6.633, 3.515, 5.213], [4.013, 5.681, 3.5], [7.468, 9.637, 4.757], [10.378, 0.449, 10.879], [8.65, 2.655, 7.917]]}}, "run_times": ["melt and quench on the learned potential PET-MAD-S 1.6 (with VASP's single points, to correct its pressure), 6 runs (97 to 103 atoms): 9,987 to 12,573 s each on 4 vCPUs (AMD EPYC).", "r²SCAN+rVV10 relaxation in VASP, 6 runs (97 to 103 atoms): 736 to 4,932 s each on 16 vCPUs (AMD EPYC).", "r²SCAN response to a field in VASP, 4 runs (97 to 103 atoms): 1,319 to 4,199 s each on 16 vCPUs (AMD EPYC, Intel Xeon).", "r²SCAN response to a field in VASP (again, by damped steps, as the Born charges had missed their sum rule) (97 atoms): 3,739 s on 16 vCPUs (AMD EPYC).", "r²SCAN+rVV10 force constants in VASP, 4 runs (97 to 103 atoms): 687 to 976 s each on 16 vCPUs (AMD EPYC, Intel Xeon).", "r²SCAN+rVV10 elastic constants in VASP, 6 runs (97 to 103 atoms): 1,034 to 3,393 s each on 16 vCPUs (AMD EPYC, Intel Xeon).", "HSE06 levels in VASP, 4 runs (97 to 103 atoms): 215 to 489 s each on 16 vCPUs (AMD EPYC, Intel Xeon).", "r²SCAN optical spectrum in VASP, 4 runs (97 to 103 atoms): 579 to 1,358 s each on 16 vCPUs (AMD EPYC, Intel Xeon)."]}